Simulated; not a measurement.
{"formula": "Cu4MnSi2S7", "space_group": "C2", "property": "refractive index and optical absorption", "method": {"name": "r²SCAN by independent particles, moved to HSE06's gap, without excitons, local fields, phonons or spin–orbit coupling", "program": "dft", "known_error": "We have no test on magnets, and in our tests on 54 other crystals with direct gaps over 1.2 eV, it missed the refractive index measured below the gap by 3% on average."}, "notes": ["In a magnet one shift for all transitions is crude, and those within an ion's own shell, which colour many such crystals, are missing.", "The onsets share the error of HSE06's gap. In our tests on 44 magnetic insulators of 3d metals, HSE06 missed the measured gap, mostly an edge of absorption, by 0.7 eV on average, and was usually too wide.", "The remaining notes are on the crystal's structure and ground state.", "r²SCAN can choose the wrong magnetic order, or give one to a crystal that really has none."], "caution": "The crystal's structure or ground state is in some doubt; see the notes after the results.", "values": {"refractive_index_at_long_wavelengths": 2.56, "electronic_permittivity": 6.54, "refractive_index_at_589_nm": 2.73, "refractive_index_at_589_nm_by_polarisation": {"at 24° from a": 2.71, "along b": 2.72, "at 34° from c": 2.76}, "birefringence_at_long_wavelengths": 0.027, "birefringence_at_589_nm": 0.052, "abbe_number": null, "onset_of_direct_absorption_at_1_per_μm_eV": 2.73, "onset_above_band_gap_eV": 0.03, "onset_of_direct_absorption_at_10_per_μm_eV": 3.35, "direct_absorption_at_589_nm_per_μm": 0, "efficiency_of_an_ideal_solar_cell_0.5_μm_thick_by_direct_absorption_percent": 7.9}, "structure": {"cell": {"a": 11.522, "b": 5.324, "c": 8.298, "beta": 99.52}, "sites": [["Cu", "4c", 0.1403, -0.0003, 0.4359], ["Cu", "4c", 0.2091, 0.5, 0.1424], ["Mn", "2a", 0, 0.0166, 0], ["Si", "4c", 0.077, 0.5215, 0.7108], ["S", "2b", 0, 0.2788, 0.5], ["S", "4c", 0.0645, 0.7381, 0.2262], ["S", "4c", 0.1471, 0.2765, 0.9074], ["S", "4c", 0.215, 0.741, 0.6469]], "relaxed_in": "r²SCAN", "starting_structure": "a guess, made by putting other elements into another crystal's structure, and relaxing or resizing it with learned potentials"}, "ground_state": {"method": "r²SCAN", "program": "dft", "energy_above_hull_meV_per_atom": 0, "magnetic_order": "antiferromagnetic"}, "notes_on_the_results": {"notes": ["Every transition is moved up by 1.08 eV, which makes the least direct gap 2.70 eV, as in HSE06. That is also its band gap.", "The transition across r²SCAN's least direct gap is weak: its Kane energy 2|p|²/m is 0.45 eV, as a mean over polarisations. The first transition at that point whose mean Kane energy is 1 eV or more lies 0.67 eV higher.", "Some polarisation reaches 1 per μm at 2.70 eV, and at 2.81 eV all of them do, a spread of 0.11 eV. The first polarisation lies at 24° from c and the last at 28° from a, 81° apart.", "Up to 10 eV, the mean ε₂, smoothed by 0.1 eV, has peaks of 7.7 at 5.6 eV and 8.0 at 8.9 eV.", "The mean index rises by 0.1692 from 656 to 486 nm, for an Abbe number of 10.2, which doesn't count, since the crystal absorbs at or near those wavelengths.", "Sunlight (AM1.5G) offers 4.0 mA/cm² above the band gap of 2.70 eV, of which a film 500 nm thick on a mirror, with no reflection at its front, absorbs 3.6. With only the radiative loss of a perfect absorber with that gap, a film's efficiency would be 7.9%.", "The remaining notes are on the crystal's structure and ground state.", "Without a U, the gap in r²SCAN of a compound with moments on an open d shell can be several times too narrow."]}, "run_times": {"this_property": ["HSE06 single point with band energies (28 atoms, 18 k-points, bands at 8 k-points, spin-polarised): 2.2 min on 32 vCPUs (AMD EPYC).", "r²SCAN single point with independent-particle optics, 2 runs (28 atoms, 96 k-points, spin-polarised): 2.1 min (1 k-point for the optics, 53 empty bands) and 78 min (110 empty bands, k·p interpolation between the k-points) on 16 vCPUs (AMD EPYC).", "Together these used 23 vCPU-hours."]}}